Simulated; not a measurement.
{"formula": "ScAgGe", "space_group": "P-6m2", "property": "relaxed structure and formation energy", "method": {"name": "r²SCAN", "program": "dft", "known_error": "On alloys and other crystals with few anions or none in our tests, it missed measured formation enthalpies by 0.05 eV per atom and volumes by 1.5% on average. Its competing phases and elements may have used any of our builds. Put on one zero, their energies agreed within 0.13 meV per atom in nine of ten, but about one magnetic run in fifty ended in another state."}, "notes": ["A learned potential took the relaxation's first steps, and DFT finished it. No distortion of lower symmetry was looked for, except any that an order of spins or orbitals brings, so the crystal may be unstable against one.", "The hull is built from a list of measured and predicted phases of these elements, in the same method. Most of those were relaxed by a learned potential and then loosely by DFT, which in a few left the potential's cell as it was.", "In our tests the cohesive energies of 22 transition metals missed by 0.4 eV per atom on average, and a compound carries its elements' errors in proportion.", "The states at the Fermi level are averaged over about 0.1 eV.", "A label such as Sc1 counts that element's sites, in the structure's order.", "The formation energy is relative to hcp Sc (ferromagnetic in r²SCAN, unlike the real metal; the moments lower that metal by about 40 meV per Sc atom), fcc Ag and diamond Ge."], "values": {"formation_energy_eV_per_atom": -0.482, "energy_above_hull_meV_per_atom": 120, "cohesive_energy_eV_per_atom": 4.07, "band_gap_eV": 0.0, "states_at_fermi_level_per_eV_per_atom": 0.15, "unenhanced_sommerfeld_coefficient_mJ_per_K2_per_mol_of_atoms": 0.36, "density_g_per_cm3": 6.66, "volume_Å3_per_atom": 18.75, "magnetic_order": "none", "dimensions_of_bonding": 3, "is_polar": false, "nearest_neighbours_Å": {"Ag–Ge": 2.59, "Sc–Ge": 2.87, "Sc–Ag": 2.88}, "neighbours": {"Sc1": "6 Ag at 2.88 Å, 6 Ge at 3.24 Å and 2 Sc at 3.45 Å", "Sc2": "6 Ge at 2.87 Å, 6 Ag at 3.23 Å and 2 Sc at 3.45 Å", "Ag": "3 Ge at 2.59 Å, 1 Ag at 2.83 Å and 6 Sc (3 at 2.88 and 3 at 3.23 Å)", "Ge": "3 Ag at 2.59 Å, 1 Ge at 2.78 Å and 6 Sc (3 at 2.87 and 3 at 3.24 Å)"}, "lowest_mixture_of_other_formulas": [{"formula": "ScGe", "space_group": "Cmcm", "share_of_atoms": 0.667, "formation_energy_eV_per_atom": -0.895, "structure_is_from": "the Materials Project"}, {"formula": "Ag", "share_of_atoms": 0.333}], "energy_above_that_mixture_meV_per_atom": 114}, "structure": {"cell": {"a": 4.342, "c": 6.892}, "sites": [["Sc", "1a", 0, 0, 0], ["Sc", "1b", 0, 0, 0.5], ["Ag", "2h", "1/3", "2/3", 0.205], ["Ge", "2i", "2/3", "1/3", 0.298]], "relaxed_in": "r²SCAN", "before_relaxation": {"source": "a guess, made by putting other elements into a known structure and scaling its cell", "space_group": "P-6m2", "cell": {"a": 4.304, "c": 6.951}, "sites": [["Sc", "1a", 0, 0, 0], ["Sc", "1b", 0, 0, 0.5], ["Ag", "2h", "1/3", "2/3", 0.2158], ["Ge", "2i", "2/3", "1/3", 0.297]]}}, "notes_on_the_results": {"notes": ["The crystal lies 120 meV per atom above another structure of this formula, one from the Materials Project in space group P-62m. That structure has a formation energy of −0.602 eV per atom and 18.4 Å³ per atom, and is listed with 9 atoms in its primitive cell. On its own mesh of k-points, that structure's gap is zero in r²SCAN. The Materials Project or the COD lists a sample in that space group.", "No lower state came from starting with parallel spins.", "It has no gap, as the valence and conduction bands overlap, by at least 0.40 eV."]}, "run_times": {"relaxation_and_ground_state": ["The learned potential PET-MAD, first guess at the structure, which DFT may not use (6 atoms): 12 s on 4 vCPUs (AMD EPYC).", "r²SCAN single point, 5 runs (6 atoms): from 6 s (320 k-points, light settings) to 12 s (1,008 k-points) on 4 vCPUs, summing to 47 s.", "r²SCAN relaxation (6 atoms, 486 k-points, 5 steps): 12 s on 4 vCPUs (AMD EPYC).", "r²SCAN single point with band energies, 2 runs (6 atoms, 486 k-points): 9 s (bands at 11 k-points) and 27 s (bands at 174 k-points) on 4 vCPUs (Intel Xeon).", "r²SCAN single point with band energies (6 atoms, 486 k-points, bands at 503 k-points): 21 s on 16 vCPUs (Intel Xeon).", "Together these used 13 vCPU-minutes."]}}